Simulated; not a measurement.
{"formula": "Pt5CuZn6", "space_group": "Cmmm", "property": "Bader charges", "method": {"name": "r²SCAN, with Bader's analysis of the density", "program": "our DFT code", "known_error": "In our tests on over 100 crystals, our DFT code's and VASP's mean charges of an element differed by 0.01 e in the median, and by about 0.3 e at most, in perchlorates, where our DFT code's match a calculation with all the electrons."}, "notes": ["Sites are numbered by element in the order of the structure's list, and are given only where an element's atoms differ by 0.05 e or more.", "A Bader charge is not an oxidation state: in a salt it's usually smaller, and in an alloy it also counts how the atoms share the space.", "Our own script averages the atoms' charges, and gives any maximum of the density on a bond between two like atoms of a non-metal or metalloid to those atoms.", "Electrons between the atoms, as in an electride, count as an atom's unless the density has a maximum there.", "The values leave out spin–orbit coupling."], "caution": "The crystal's structure or ground state is in some doubt; see the notes after the results.", "structure": {"cell": {"a": 3.973, "b": 11.946, "c": 7.048}, "sites": [["Pt", "2a", 0, 0, 0], ["Pt", "4i", 0, 0.3335, 0], ["Pt", "4j", 0, 0.3395, 0.5], ["Cu", "2d", 0, 0, 0.5], ["Zn", "4l", 0, 0.5, 0.249], ["Zn", "8n", 0, 0.167, 0.2513]], "relaxed_in": "r²SCAN", "starting_structure": "a calculated one from the Alexandria database"}, "values": {"mean_charges_e": {"Pt": -0.74, "Cu": 0.11, "Zn": 0.6}, "charges_of_unlike_sites_e": {"Pt1": -0.72, "Pt2": -0.66, "Pt3": -0.83}, "mean_basin_volumes_Å3": {"Pt": 18.5, "Cu": 12.1, "Zn": 10.5}}, "ground_state": {"method": "r²SCAN", "program": "our DFT code", "energy_above_hull_meV_per_atom": 6, "magnetic_order": "none"}, "notes_on_the_results": {"notes": ["The remaining notes are on the crystal's structure and ground state.", "Another structure of this formula, one built by analogy with a form of Mg₆Pt₅Cu, in space group P2/m, lies 6 meV per atom below the crystal."]}, "run_times": {"this_property": ["Our DFT code, r²SCAN single point with Bader charges (12 atoms, 540 k-points): 48 s on 4 vCPUs (AMD EPYC)."]}}